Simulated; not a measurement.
{"formula": "SrGa2(SeO3)4", "space_group": "P-1", "property": "band gap", "method": {"name": "HSE06, without phonons or spin–orbit coupling, but for the values that name the coupling", "program": "dft", "known_error": "In our tests on crystals other than halides to which it gave 4 to 6 eV, HSE06 missed 14 measured band gaps by 0.4 eV on average, nearly always too narrow, and 28 edges of absorption by as much, either way."}, "notes": ["HSE06's band edges were sought on its k-mesh, at points where the ground state's bands lie at or near their edges, and where its own levels pointed to a narrower gap. So a place that symmetry doesn't fix is usually taken from those bands, and is only rough.", "Coordinates of k are in the reciprocal axes of the conventional cell."], "values": {"band_gap_eV": 5.69, "gap_type": "indirect", "valence_top_at": "zone-boundary point k = (0.5, 0, 0.5)", "conduction_bottom_at": "near k = (0.25, −0.18, 0.09)", "least_direct_gap_eV": 5.73, "least_direct_gap_at": "near k = (0.25, −0.18, 0.09)", "band_gap_with_spin_orbit_eV": 5.69}, "structure": {"cell": {"a": 5.148, "b": 6.886, "c": 14.879, "alpha": 85.79, "beta": 89.32, "gamma": 84.36}, "sites": [["Sr", "2i", 0.0725, 0.0067, 0.2507], ["Ga", "1a", 0, 0, 0], ["Ga", "1b", 0, 0, 0.5], ["Ga", "2i", 0.466, 0.4982, 0.249], ["Se", "2i", 0.0325, 0.5559, 0.6218], ["Se", "2i", 0.0372, 0.4445, 0.8797], ["Se", "2i", 0.4617, 0.1975, 0.5856], ["Se", "2i", 0.4849, 0.1961, 0.0834], ["O", "2i", 0.0015, 0.282, 0.9688], ["O", "2i", 0.0705, 0.7148, 0.5316], ["O", "2i", 0.121, 0.6516, 0.2061], ["O", "2i", 0.1927, 0.6519, 0.7073], ["O", "2i", 0.2027, 0.063, 0.6043], ["O", "2i", 0.2166, 0.9286, 0.8933], ["O", "2i", 0.2864, 0.3843, 0.3521], ["O", "2i", 0.2944, -0.0113, 0.4166], ["O", "2i", 0.2994, 1.0039, 0.081], ["O", "2i", 0.3606, 0.3929, 0.8561], ["O", "2i", 0.3972, 0.2542, 0.1907], ["O", "2i", 0.4958, 0.7514, 0.3051]], "relaxed_in": "r²SCAN", "starting_structure": "a calculated one from the Open Quantum Materials Database"}, "ground_state": {"method": "r²SCAN", "program": "dft", "energy_above_hull_meV_per_atom": 0, "band_gap_eV": 4.67, "magnetic_order": "none"}, "notes_on_the_results": {"notes": ["Spin–orbit coupling doesn't change the gap in r²SCAN on this structure, and so is taken not to change HSE06's."]}, "run_times": {"this_property": ["HSE06 single point with band energies (38 atoms, 12 k-points, bands at 8 k-points): 65 s on 16 vCPUs (AMD EPYC).", "r²SCAN+SOC single point with band energies (38 atoms, 24 k-points, with a search for the band edges over many further k-points): 57 s on 16 vCPUs (AMD EPYC).", "Together these used 33 vCPU-minutes.", "Of these, the runs added for a study of the band edges with spin–orbit coupling (methods run: r²SCAN+SOC) used 15 vCPU-minutes.", "A calculation may also rest on runs that weren't added for it."]}}